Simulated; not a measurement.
{"material": "amorphous Nb₂Ti₂O₉ on InGaAs₂", "family": "amorphous insulators on silicon, germanium and other cubic channels", "design": {"channel": "InGaAs2", "host": "Ti", "guest": "Nb", "share": 0.5, "nitrogen": 0}, "what": "one cell of amorphous Nb₂Ti₂O₉", "formula": "Nb16Ti16O72", "method": "Quenched from the melt with the learned potential PET-MAD, which also gave the vibrations, and relaxed with its cell in r²SCAN (our DFT code). The gap with vibrations is from one snapshot, so its difference from the gap at rest is noisy. A gap is at Γ. It passes over one filled level for every 20 anions, and up to as many empty ones that are spread over fewer than ten atoms. The optical permittivity is from r²SCAN in VASP.", "check_against_measurements": {"summary": "This method failed its check, against internal photoemission from one group on 12 channels and photoemission from seven groups on silicon. Between channels, a change in the insulator's conduction edge over the channel's valence edge was 0.68 eV off (root mean square), where 0.5 was allowed and predicting no change gives 0.70. A change of insulator was 0.69 eV off for electrons, against 0.64, and 0.87 for holes, against 0.92. Without silica, both were about twice as far off as predicting no change. Against internal photoemission, the conduction edges of insulators other than silica lay 0.5 eV too low on silicon, on average, and 0.5 eV too high on germanium. Barriers for holes were 0.7 eV too high on average, and Al₂O₃'s and HfO₂'s on silicon 0.9 to 2.3 eV too high. Nine of the alloy channels weren't compared, SiGe among them. The channel's gap, which the barrier for electrons subtracts, is unchecked, as are the density, the permittivity and the bonds.", "properties": {}}, "caveats": ["By our own rule, a cell is partly crystallised if its cations' strongest Bragg peak is over half a perfect crystal's. Glassy ones have 0.15 to 0.4 of it, and some lie between.", "The hybrid's gaps of these glasses can miss those of real films by about 2 eV either way. Silica's is 9.9 eV against a measured 8.9 (Afanas'ev and Stesmans, 2000)."], "quench_ps": 14.1, "partly_crystallised": false, "density_g_cm3": 2.961, "optical_permittivity_zz": 3.844, "gap_ev": {"r2scan": 3.483, "hse06": 4.606, "dielectric_dependent_pbe0": 5.465, "dielectric_dependent_pbe0_with_vibrations": 5.103}, "cations": {"Nb": {"anions_around": 5.438, "median_bond_angstrom": 1.937}, "Ti": {"anions_around": 5.0, "median_bond_angstrom": 1.866}}, "largest_force_left_ev_angstrom": 0.047, "structure_from_learned_potential": {"lattice_angstrom": [[12.447, 0.0, 0.0], [0.0, 12.447, 0.0], [0.0, 0.0, 12.447]], "sites_fractional": [["Nb", 0.7319, 0.908, 0.9283], ["Nb", 0.797, 0.1366, 0.0616], ["O", 0.6108, 0.854, 0.8535], ["O", 0.9314, 0.7696, 0.1901], ["O", 0.015, 0.0126, 0.8214], ["O", 0.0609, 0.3398, 0.3608], ["O", 0.1206, 0.0459, 0.4644], ["Ti", 0.9603, 0.3356, 0.6228], ["O", 0.9225, 0.1644, 0.3874], ["O", 0.0554, 0.8194, 0.4036], ["Nb", 0.529, 0.2241, 0.4333], ["O", 0.0898, 0.0774, 0.0461], ["O", 0.3897, 0.0976, 0.4291], ["Ti", 0.2987, 0.3146, 0.5284], ["Nb", 0.2596, 0.0728, 0.3621], ["Nb", 0.012, 0.1951, 0.8407], ["O", 0.5721, 0.9918, 0.313], ["O", 0.2512, 0.9174, 0.373], ["O", 0.2912, 0.3764, 0.663], ["O", 0.2945, 0.6634, 0.3877], ["O", 0.4647, 0.9234, 0.5154], ["Nb", 0.1045, 0.7098, 0.8942], ["Ti", 0.0682, 0.1852, 0.4269], ["O", 0.6489, 0.3136, 0.4454], ["Ti", 0.382, 0.1363, 0.1021], ["O", 0.833, 0.2738, 0.559], ["O", 0.6955, 0.2257, 0.099], ["Ti", 0.6113, 0.0983, 0.2223], ["O", 0.6606, 0.8166, 0.4668], ["O", 0.4185, 0.7734, 0.712], ["O", 0.1473, 0.7068, 0.2279], ["O", 0.3537, 0.1863, 0.6146], ["O", 0.2149, 0.7737, 0.5498], ["O", 0.9215, 0.273, 0.757], ["Ti", 0.1418, 0.8918, 0.4878], ["O", 0.7057, 0.0489, 0.9541], ["Ti", 0.4745, 0.8719, 0.8031], ["Ti", 0.8452, 0.0351, 0.3279], ["O", 0.5284, 0.2079, 0.285], ["O", 0.97, 0.558, 0.265], ["O", 0.245, 0.4496, 0.4743], ["O", 0.0609, 0.9183, 0.6392], ["Ti", 0.2161, 0.5887, 0.4848], ["Ti", 0.5398, 0.8818, 0.404], ["O", 0.5188, 0.0884, 0.1093], ["O", 0.8473, 0.3875, 0.3496], ["O", 0.213, 0.4875, 0.0825], ["Ti", 0.0164, 0.9817, 0.9676], ["O", 0.3325, 0.2709, 0.049], ["O", 0.5544, 0.1256, 0.5473], ["O", 0.3997, 0.8584, 0.9278], ["O", 0.2704, 0.9847, 0.618], ["O", 0.4296, 0.3292, 0.4655], ["Nb", 0.1646, 0.0102, 0.7255], ["O", 0.2336, 0.9815, 0.8481], ["Nb", 0.9849, 0.4585, 0.3861], ["Ti", 0.1959, 0.6343, 0.0977], ["O", 0.0934, 0.2878, 0.9203], ["O", 0.8616, 0.8095, 0.609], ["O", 0.1307, 0.1555, 0.7394], ["Ti", 0.9364, 0.866, 0.7205], ["O", 0.0633, 0.6475, 0.0259], ["O", 0.047, 0.2442, 0.5605], ["Nb", 0.2007, 0.4614, 0.7457], ["O", 0.2496, 0.5889, 0.6463], ["O", 0.7366, 0.8318, 0.0599], ["O", 0.2527, 0.4118, 0.8779], ["O", 0.9072, 0.1499, 0.9406], ["O", 0.91, 0.1938, 0.1523], ["Nb", 0.2105, 0.3515, 0.0182], ["Ti", 0.8389, 0.8819, 0.165], ["Ti", 0.0522, 0.1644, 0.159], ["O", 0.1114, 0.8685, 0.9762], ["O", 0.8253, 0.9074, 0.8087], ["O", 0.8884, 0.9497, 0.0244], ["O", 0.8624, 0.9702, 0.4617], ["O", 0.3176, 0.1049, 0.2276], ["O", 0.4655, 0.002, 0.7356], ["O", 0.9491, 0.4544, 0.5329], ["O", 0.1184, 0.1313, 0.2844], ["O", 0.1321, 0.5847, 0.8251], ["O", 0.4519, 0.8014, 0.3149], ["Nb", 0.7937, 0.2667, 0.4181], ["Nb", 0.4218, 0.0566, 0.5991], ["Nb", 0.0055, 0.7009, 0.3003], ["O", 0.2016, 0.7835, 0.781], ["O", 0.3376, 0.6597, 0.169], ["O", 0.9398, 0.9916, 0.2301], ["O", 0.0719, 0.4098, 0.7058], ["O", 0.2847, 0.8667, 0.144], ["O", 0.9851, 0.7646, 0.8112], ["O", 0.1207, 0.288, 0.1236], ["Nb", 0.8104, 0.8274, 0.4625], ["Nb", 0.2725, 0.8955, 0.9983], ["O", 0.7481, 0.0339, 0.1712], ["O", 0.8766, 0.71, 0.398], ["Nb", 0.3149, 0.7606, 0.2697], ["O", 0.0812, 0.5914, 0.4275], ["Ti", 0.2796, 0.7355, 0.6752], ["O", 0.2238, 0.2203, 0.4369], ["O", 0.3177, 0.04, 0.021], ["O", 0.2449, 0.718, 0.9846], ["O", 0.7819, 0.8848, 0.3023], ["O", 0.7268, 0.1426, 0.3441]]}, "structure_after_r2scan": {"lattice_angstrom": [[12.684, -0.131, -0.202], [-0.131, 12.065, 0.067], [-0.202, 0.067, 12.479]], "sites_fractional": [["Nb", 0.739, 0.9135, 0.9243], ["Nb", 0.8122, 0.1684, 0.0467], ["O", 0.6116, 0.8585, 0.8575], ["O", 0.9261, 0.7661, 0.1845], ["O", 0.0246, 0.9997, 0.8144], ["O", 0.0549, 0.3395, 0.3518], ["O", 0.1272, 0.0472, 0.472], ["Ti", 0.9732, 0.3396, 0.6246], ["O", 0.9187, 0.1684, 0.3847], ["O", 0.0454, 0.8258, 0.394], ["Nb", 0.5192, 0.2279, 0.4483], ["O", 0.0934, 0.0508, 0.0624], ["O", 0.3882, 0.0978, 0.4338], ["Ti", 0.2903, 0.3168, 0.5351], ["Nb", 0.2573, 0.0746, 0.3643], ["Nb", 0.0283, 0.1851, 0.8331], ["O", 0.5654, 0.9847, 0.3202], ["O", 0.2456, 0.9137, 0.3766], ["O", 0.3074, 0.3692, 0.674], ["O", 0.2862, 0.6564, 0.3898], ["O", 0.4652, 0.9149, 0.5229], ["Nb", 0.1003, 0.7051, 0.8905], ["Ti", 0.0654, 0.1883, 0.4221], ["O", 0.6467, 0.3082, 0.4654], ["Ti", 0.3832, 0.1449, 0.11], ["O", 0.8414, 0.2661, 0.5689], ["O", 0.7527, 0.2878, 0.0103], ["Ti", 0.6054, 0.0999, 0.2371], ["O", 0.6623, 0.8108, 0.4612], ["O", 0.4129, 0.7735, 0.7265], ["O", 0.1402, 0.707, 0.2268], ["O", 0.3279, 0.1611, 0.6176], ["O", 0.1929, 0.7568, 0.5418], ["O", 0.9364, 0.2717, 0.7598], ["Ti", 0.1327, 0.8899, 0.4885], ["O", 0.727, 0.0592, 0.9471], ["Ti", 0.4726, 0.8713, 0.8192], ["Ti", 0.8388, 0.0402, 0.3223], ["O", 0.5313, 0.2129, 0.2998], ["O", 0.9604, 0.553, 0.2618], ["O", 0.2279, 0.4475, 0.4943], ["O", 0.057, 0.9127, 0.6323], ["Ti", 0.2062, 0.5986, 0.4907], ["Ti", 0.5362, 0.8725, 0.4115], ["O", 0.5179, 0.1006, 0.1182], ["O", 0.8389, 0.3854, 0.3601], ["O", 0.2101, 0.4845, 0.0845], ["Ti", 0.0123, 0.9747, 0.9658], ["O", 0.3527, 0.2848, 0.0517], ["O", 0.5421, 0.1295, 0.5668], ["O", 0.3966, 0.861, 0.9408], ["O", 0.2713, 0.9377, 0.6271], ["O", 0.4211, 0.3332, 0.4769], ["Nb", 0.1678, 0.997, 0.7252], ["O", 0.2381, 0.9877, 0.8514], ["Nb", 0.9781, 0.4572, 0.3837], ["Ti", 0.1913, 0.6338, 0.0969], ["O", 0.1168, 0.2736, 0.9152], ["O", 0.859, 0.8038, 0.6021], ["O", 0.1325, 0.1467, 0.7272], ["Ti", 0.9332, 0.8642, 0.7171], ["O", 0.06, 0.642, 0.0213], ["O", 0.0498, 0.2451, 0.5558], ["Nb", 0.2195, 0.4665, 0.7423], ["O", 0.2595, 0.6004, 0.652], ["O", 0.7211, 0.8511, 0.0646], ["O", 0.2661, 0.423, 0.8806], ["O", 0.9352, 0.126, 0.9414], ["O", 0.9296, 0.2208, 0.1364], ["Nb", 0.2251, 0.3505, 0.0147], ["Ti", 0.837, 0.8793, 0.158], ["Ti", 0.0578, 0.1593, 0.155], ["O", 0.1151, 0.865, 0.9666], ["O", 0.8242, 0.9082, 0.7989], ["O", 0.8922, 0.9119, 0.0083], ["O", 0.8704, 0.9672, 0.4515], ["O", 0.3131, 0.1124, 0.2322], ["O", 0.4577, 0.0026, 0.7473], ["O", 0.953, 0.4583, 0.5344], ["O", 0.1108, 0.1217, 0.2878], ["O", 0.1334, 0.5823, 0.8202], ["O", 0.4445, 0.7941, 0.3219], ["Nb", 0.7876, 0.2622, 0.434], ["Nb", 0.4164, 0.0461, 0.6059], ["Nb", 0.0045, 0.7012, 0.2964], ["O", 0.1914, 0.794, 0.7745], ["O", 0.3281, 0.6584, 0.1751], ["O", 0.9182, 0.0066, 0.2054], ["O", 0.0934, 0.4047, 0.7002], ["O", 0.2779, 0.8691, 0.1481], ["O", 0.9802, 0.7579, 0.8066], ["O", 0.1484, 0.2698, 0.1191], ["Nb", 0.8103, 0.8229, 0.4568], ["Nb", 0.269, 0.8998, 0.0007], ["O", 0.7354, 0.1004, 0.168], ["O", 0.8724, 0.7072, 0.3899], ["Nb", 0.3073, 0.7624, 0.2731], ["O", 0.075, 0.5947, 0.4222], ["Ti", 0.2756, 0.761, 0.6727], ["O", 0.2211, 0.2246, 0.4309], ["O", 0.3177, 0.0488, 0.0255], ["O", 0.2416, 0.7143, 0.9831], ["O", 0.7749, 0.894, 0.2905], ["O", 0.7217, 0.1307, 0.3657]]}, "run_times": ["r²SCAN and HSE06 on the channel's crystal in our DFT code (8 atoms): 279 s on 16 vCPUs (AMD EPYC).", "melt, quench and vibrations of the glass with PET-MAD, 6 runs (104 atoms): 1,582 to 1,771 s each on 4 vCPUs (AMD EPYC).", "r²SCAN relaxation of the glass in our DFT code, 6 runs (104 atoms): 267 to 966 s each on 16 vCPUs (AMD EPYC, Intel Xeon).", "levels of the glass in our DFT code, once with HSE06 and twice with dielectric-dependent PBE0, 6 runs (104 atoms): 393 to 732 s each on 16 vCPUs (AMD EPYC, Intel Xeon).", "melt and quench of the insulator on the channel with PET-MAD, 10 runs (243 atoms): 1,373 to 2,457 s each on 16 vCPUs (AMD EPYC).", "r²SCAN relaxation of the stack in our DFT code, 10 runs (243 atoms): 289 to 676 s each on 16 vCPUs (AMD EPYC, Intel Xeon)."]}